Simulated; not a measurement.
{"property": "binding energies and charge levels of a defect pair", "host": "monoclinic HfO₂", "formula": "HfO2", "space_group": "P2_1/c", "defect": "Mg on a site of Hf next to an interstitial H", "symbol": "Mg_Hf–H_i", "method": "The defects' values and the gaps are calculated by DFT, and not measured. The main ones are the hybrid HSE06's, with PBE0's and r²SCAN's beside them where those were obtained. The program is the DFT code, a plane-wave PAW code, at 420 eV, with one mean-value k-point in each supercell. In every functional the cell is held at r²SCAN's lattice, and the host's sites and the distances between them are r²SCAN's. At each charge r²SCAN relaxed many starts in the small cell (sites, bonds made or broken, spins and random moves), and the best of those in the main cell. HSE06 then relaxed the best few at the charges that might be stable, with further starts where a carrier might settle on one atom. PBE0, whose gap is wider, relaxed HSE06's lowest states again. Charged cells have Kumagai and Oba's correction (Phys. Rev. B 89, 195205), by our own code, with the static permittivity. Band edges are the perfect crystal's in the same functional, a hybrid's from a coarse mesh plus r²SCAN's change to a fine one, and they aren't shifted to the measured gap. As a check of the size, r²SCAN's lowest structures were relaxed again in the large cell. There is no spin–orbit coupling, dispersion term or vibrational energy. Each run's spin is collinear and fixed. Open shells with no net spin were tried only on dangling bonds in a covalent crystal, or where some moments had turned over by themselves. Holes on separate anions were mostly tried only with parallel spins, so their net spin is undecided.", "known_error": "Against 60 measured levels of pairs, most of them in Si and none a deep one in an oxide, this method's HSE06 missed by 0.09 eV on average and by at most 0.42, so close levels or spins may be in the wrong order, and 14 of the 60 came out metastable or at or beyond a band's edge. Against 18 measured binding energies HSE06 missed by 0.21 eV on average and by at most 0.74, nearly always binding too strongly. Other functionals' values weren't checked against measurements. Levels in wide-gap oxides and nitrides are probably less sure, since they move with the share of exact exchange. The large cell moved about 95% of r²SCAN's levels and bindings by 0.09 eV or less, though it tends to move a layered host's further. Searching 61 defects again, with three times the random moves, found a lower state in HSE06 for 5 of them, by 0.2 to 0.5 eV, and at 7 of 183 stable charges.", "definitions": "The two parts are nearest neighbours of their kinds of site, and an interstitial lies beside its partner or on an atom beside it. A binding energy is the separate parts' energy less the pair's, so it's positive where they attract. At a fixed charge the parts share it in the cheapest way that their counted states allow, which may leave a hole (h⁺) or an electron (e⁻) to the crystal. At a given Fermi level each has its own stable charge, and electrons come and go at that level. A neutral defect is the lowest of its neutral state and its charged ones with their carriers given to the crystal, at the band's edge or self-trapped. Each charge has the lowest sites, shape and spin that were found for it, so a level may join states on unlike sites. Levels are thermodynamic. Stable charges, structures and unlabelled values are HSE06's. A level at or just beyond an edge is of a localised state, and may lie inside the real gap, above all where HSE06's is too narrow. Another functional's values are for the same charges, from its own valence band, and may lie outside its own gap. They're left out where no such state was obtained in it, or its lowest isn't counted. A state isn't counted if a carrier has over 30% of its weight spread on the far half of the atoms, so shallow, hydrogen-like levels are missing, and such a donor or acceptor shows as charged across the gap. Nor is one in which the host breaks down at an extreme charge, by joining its anions with more holes than the parts bring or by further atoms leaving their sites, though most that have a milder charge's shape do count, as do most pairs with v_O at +2. Such states weren't searched in full. A state's energy is its cell's less the perfect cell's, with its electrons exchanged at the valence band's top and no reservoir for its atoms. Its nearest atoms are in Å from its middle. An atom's moment is the spin in its share of the cell, which can be a neighbour's dangling bond's. A small v is a vacancy.", "notes_with_values_in_HSE06_unless_they_name_another_method": ["Some of these results are doubtful; see the notes after them."], "band_gap_eV": {"HSE06": 5.69, "PBE0": 6.45, "r2SCAN": 4.59}, "binding_energies": {"at_fixed_charge": [{"reaction": "Mg_Hf(0) + H_i(+1) → Mg_Hf–H_i(+1)", "binding_eV": {"HSE06": 0.46, "PBE0": 0.47, "r2SCAN": 0.45, "r2SCAN_in_the_large_cell": 0.45}}, {"reaction": "Mg_Hf(-2) + H_i(+1) → Mg_Hf–H_i(-1)", "binding_eV": {"HSE06": 1.08, "PBE0": 1.08, "r2SCAN": 1.04, "r2SCAN_in_the_large_cell": 1.04}}, {"reaction": "Mg_Hf(-2) + H_i(-1) → Mg_Hf–H_i(-3)", "binding_eV": {"HSE06": -0.25, "PBE0": -0.26, "r2SCAN": -0.26, "r2SCAN_in_the_large_cell": -0.29}}], "by_fermi_level_in_HSE06": [{"fermi_level": "the host's own trapped hole's", "reaction": "Mg_Hf(+2) + H_i(+1) + 2 e⁻ → Mg_Hf–H_i(+1)", "doubt": "Undecided, since in HSE06 it would move by -0.4 eV with the rearranged states that aren't counted.", "binding_eV": {"HSE06": -0.09}}, {"fermi_level": "mid-gap", "reaction": "Mg_Hf(-2) + H_i(+1) → Mg_Hf–H_i(-1)", "binding_eV": {"HSE06": 1.08}}, {"fermi_level": "the conduction band's bottom", "reaction": "Mg_Hf(-2) + H_i(-1) → Mg_Hf–H_i(-3)", "binding_eV": {"HSE06": -0.25}}], "between_neutral_defects_in_HSE06": {"binding_eV": {"HSE06": 4.58}, "with_their_carriers_in_the_crystal": []}}, "stable_charges_in_HSE06": [1, -1, -3], "charge_transition_levels": [{"transition": "(+1/-1)", "above_valence_band_eV": {"HSE06": 1.01, "PBE0": 1.4, "r2SCAN": 0.18, "r2SCAN_in_the_large_cell": 0.19}, "below_conduction_band_in_HSE06_eV": 4.67}, {"transition": "(-1/-3)", "above_valence_band_eV": {"HSE06": 4.72, "PBE0": 5.11, "r2SCAN": 3.89, "r2SCAN_in_the_large_cell": 3.91}, "below_conduction_band_in_HSE06_eV": 0.97}], "levels_of_metastable_charges_between": [{"transition": "(+1/0)", "above_valence_band_eV": {"HSE06": 1.33, "r2SCAN": 0.28}, "below_conduction_band_in_HSE06_eV": 4.36}, {"transition": "(0/-1)", "above_valence_band_eV": {"HSE06": 0.7, "r2SCAN": 0.08}, "below_conduction_band_in_HSE06_eV": 4.99}, {"transition": "(-2/-3)", "above_valence_band_eV": {"HSE06": 3.53, "r2SCAN": 2.74}, "below_conduction_band_in_HSE06_eV": 2.16}], "parts_alone": {"Mg_Hf": {"stable_charges_in_HSE06": [2, 1, 0, -2], "charge_transition_levels": [{"transition": "(+2/+1)", "above_valence_band_eV": {"HSE06": 0.16, "PBE0": 0.54}, "below_conduction_band_in_HSE06_eV": 5.53}, {"transition": "(+1/0)", "above_valence_band_eV": {"HSE06": 0.61, "PBE0": 0.99}, "below_conduction_band_in_HSE06_eV": 5.08}, {"transition": "(0/-2)", "above_valence_band_eV": {"HSE06": 1.32, "PBE0": 1.7, "r2SCAN": 0.48, "r2SCAN_in_the_large_cell": 0.48}, "below_conduction_band_in_HSE06_eV": 4.37}], "levels_of_metastable_charges_between": [{"transition": "(0/-1)", "above_valence_band_eV": {"HSE06": 1.61, "PBE0": 1.99, "r2SCAN": 0.58, "r2SCAN_in_the_large_cell": 0.6}, "below_conduction_band_in_HSE06_eV": 4.08}, {"transition": "(-1/-2)", "above_valence_band_eV": {"HSE06": 1.03, "PBE0": 1.42, "r2SCAN": 0.37, "r2SCAN_in_the_large_cell": 0.36}, "below_conduction_band_in_HSE06_eV": 4.66}]}, "H_i": {"stable_charges_in_HSE06": [1, -1], "charge_transition_levels": [{"transition": "(+1/-1)", "above_valence_band_eV": {"HSE06": 4.05, "PBE0": 4.44, "r2SCAN": 3.25, "r2SCAN_in_the_large_cell": 3.24}, "below_conduction_band_in_HSE06_eV": 1.63}], "levels_of_metastable_charges_between": [{"transition": "(+1/0)", "above_valence_band_eV": {"HSE06": 5.44, "r2SCAN": 4.51}, "below_conduction_band_in_HSE06_eV": 0.25}, {"transition": "(0/-1)", "above_valence_band_eV": {"HSE06": 2.67, "r2SCAN": 1.98}, "below_conduction_band_in_HSE06_eV": 3.02}]}}, "states": [{"method": "HSE06", "charge": 1, "stable_for_fermi_levels_eV": [0.0, 1.01], "net_spin_μB": 0, "structure": "One Mg lies 0.31 Å from a 7-fold site of Hf, with 7 O at 2.03 to 2.31 Å and 1 H at 2.24 Å. One H lies between the sites, with 1 O at 0.97 Å. Those two atoms are 2.24 Å apart. Of the host's other atoms, these have drawn together: O–O from 2.79 to 1.46 Å. Of the host's other atoms, these have drawn apart: Hf–O from 2.14 to 3.01 Å.", "energy_eV": {"HSE06": 13786.095}, "of_which_Kumagai_Oba_correction_eV": -0.097, "nearest_atoms": ["Mg -1.11 0.04 0.14", "H 1.11 -0.04 -0.14", "O 0.90 -0.84 0.36", "O 0.31 1.59 0.23", "O -1.54 -1.33 -1.29", "O -1.96 -1.39 1.37", "O -2.41 1.31 1.20", "O -1.88 1.27 -1.50", "O 0.20 1.21 1.64", "O 2.79 1.28 1.13", "Hf 1.72 -0.26 2.34", "Hf 2.11 -2.49 -0.33", "O 1.34 -1.76 -2.17", "O 3.11 1.22 -1.45", "O 3.17 -1.39 1.35"], "next_state_found": {"method": "HSE06", "higher_by_eV": {"HSE06": 0.31}, "net_spin_μB": 0, "structure": "One Mg lies on a 7-fold site of Hf, with 7 O at 2.04 to 2.38 Å. One H lies between the sites, with 1 O at 0.97 Å. Those two atoms are 2.87 Å apart. Of the host's other atoms, these have drawn together: O–O from 2.79 to 1.46 Å. Of the host's other atoms, these have drawn apart: Hf–O from 2.14 to 3.03 Å."}}, {"method": "HSE06", "charge": 0, "stable_for_fermi_levels_eV": null, "net_spin_μB": 1, "structure": "One Mg lies on a 7-fold site of Hf, with 7 O at 2.03 to 2.56 Å and 1 H at 2.09 Å. One H lies between the sites, with 1 O at 0.99 Å. Those two atoms are 2.09 Å apart. Its largest moments, in μB, are 0.70 on O and 0.23 on O.", "energy_eV": {"HSE06": 13787.422}, "of_which_Kumagai_Oba_correction_eV": 0}, {"method": "HSE06", "charge": -1, "stable_for_fermi_levels_eV": [1.01, 4.72], "net_spin_μB": 0, "structure": "One Mg lies on a 7-fold site of Hf, with 7 O at 2.07 to 2.51 Å and 1 H at 2.09 Å. One H lies between the sites, with 1 O at 0.98 Å. Those two atoms are 2.09 Å apart.", "energy_eV": {"HSE06": 13788.123}, "of_which_Kumagai_Oba_correction_eV": 0.281, "nearest_atoms": ["Mg 0.90 -0.33 -0.41", "H -0.90 0.33 0.41", "O -0.48 1.21 0.48", "O -0.99 -1.17 -0.46", "O 1.94 -1.78 -1.47", "O 0.06 0.48 -2.19", "O 2.42 0.94 -1.25", "O 1.49 -1.66 1.19", "Hf -2.17 2.48 0.19", "O 1.96 0.95 1.47", "O -3.19 0.87 1.41", "O -2.77 0.98 -1.21", "O -0.83 0.49 3.10", "Hf 0.39 1.97 2.39"], "next_state_found": {"method": "HSE06", "higher_by_eV": {"HSE06": 0.04}, "net_spin_μB": 0, "structure": "One Mg lies on a 7-fold site of Hf, with 1 H at 2.09 Å and 7 O at 2.11 to 2.34 Å. One H lies between the sites, with 1 O at 0.99 Å. Those two atoms are 2.09 Å apart."}}, {"method": "HSE06", "charge": -2, "stable_for_fermi_levels_eV": null, "net_spin_μB": 1, "structure": "One Mg lies on a 7-fold site of Hf, with 7 O at 2.01 to 2.37 Å and 1 H at 2.21 Å. One H lies between the sites, with 1 O at 0.97 Å. Those two atoms are 2.21 Å apart. Its largest moments, in μB, are 0.29 on Hf.", "energy_eV": {"HSE06": 13794.026}, "of_which_Kumagai_Oba_correction_eV": 0.688}, {"method": "HSE06", "charge": -3, "stable_for_fermi_levels_eV": [4.72, 5.69], "net_spin_μB": 0, "structure": "One Mg lies on a 7-fold site of Hf, with 7 O at 2.02 to 2.48 Å. One H lies between the sites, with 3 Hf at 1.98 to 2.35 Å and 4 O at 2.14 to 2.29 Å. Those two atoms are 3.12 Å apart.", "energy_eV": {"HSE06": 13797.558}, "of_which_Kumagai_Oba_correction_eV": 1.331, "nearest_atoms": ["Mg -0.27 -0.05 1.54", "H 0.27 0.05 -1.54", "Hf 0.22 1.97 -1.06", "O -1.93 -1.15 1.27", "Hf 0.70 -0.01 -3.54", "O -1.35 1.47 2.38", "O 2.05 1.09 -2.10", "O 1.42 -1.59 -2.29", "O -1.19 0.90 -0.17", "O 0.51 -1.49 3.01", "O 1.41 1.08 0.55", "O -0.43 1.62 -3.04", "O 0.93 -1.63 0.34", "Hf 2.38 -0.42 -0.63", "O 1.05 1.10 3.29", "O -1.44 -1.93 -1.33", "O -1.03 -1.08 -3.90"], "next_state_found": {"method": "HSE06", "higher_by_eV": {"HSE06": 0.15}, "net_spin_μB": 0, "structure": "One H lies between the sites, with 3 Hf at 1.97 to 2.34 Å and 4 O at 2.13 to 2.28 Å. One Mg lies on a 7-fold site of Hf, with 7 O at 2.00 to 2.51 Å. Those two atoms are 4.16 Å apart."}}], "search": {"charges_tried": [-5, -4, -3, -2, -1, 0, 1, 2], "r2SCAN_relaxations_in_the_small_cell": 449, "r2SCAN_relaxations_in_the_main_cell": 46, "HSE06_relaxations": 35}, "host_crystal": {"lattice": "relaxed in r²SCAN", "primitive_cell_Å": ["5.1140 0.0000 -0.0063", "0.0000 5.1815 0.0000", "-0.8642 0.0000 5.2243"], "atoms_Å": ["Hf 0.8923 0.2168 1.5230", "Hf 3.3574 4.9648 3.6950", "Hf 3.7896 2.8075 1.0828", "Hf 0.4602 2.3740 4.1351", "O -0.1845 3.8465 2.7241", "O 4.4343 1.3350 2.4938", "O 4.0022 1.2557 5.1060", "O 0.2476 3.9258 0.1120", "O 1.6318 0.8613 3.4243", "O 2.6180 4.3202 1.7937", "O 2.1859 3.4521 4.4058", "O 2.0639 1.7294 0.8121"], "static_permittivity_in_r2SCAN_xx_yy_zz": [19.8, 18.3, 15.0], "supercells": {"small": {"atoms": 96, "nearest_image_Å": 10.6}, "main": {"atoms": 144, "nearest_image_Å": 12.4, "matrix": [[-1, 2, -1], [1, 2, 1], [2, -1, -1]], "k_point": [0.23, -0.23, -0.208]}, "large": {"atoms": 288, "nearest_image_Å": 15.9}}}, "notes_on_the_results": {"notes_with_values_in_HSE06_unless_they_name_another_method": ["Mg_Hf–H_i(+1) has more bonds between the host's anions than at -1, so its further holes may be held by the rearranged host as much as by the defect.", "Mg_Hf–H_i(+2) has a state in which atoms of the host have joined or left their sites to take the further holes, which isn't counted. It would lie under the less positive charges for a Fermi level below 0.54 eV.", "Mg_Hf(+2) has more bonds between the host's anions than at -2, so its further holes may be held by the rearranged host as much as by the defect.", "Mg_Hf(+1) has more bonds between the host's anions than at -2, so its further holes may be held by the rearranged host as much as by the defect.", "Mg_Hf(+1) has a state in which atoms of the host have joined or left their sites to take the further holes, which isn't counted. It would lie under the less positive charges for a Fermi level below 0.79 eV. The state that is given lies 0.19 eV above it.", "Mg_Hf(+2) has a state in which atoms of the host have joined or left their sites to take the further holes, which isn't counted. It would lie under the less positive charges for a Fermi level below 0.81 eV. The state that is given lies 0.86 eV above it.", "In HSE06 the host traps a hole by itself, 0.10 eV from the band's edge, so a further one that a defect holds no more than 0.05 eV deeper isn't counted."]}, "run_times": ["search of many r²SCAN relaxations, four at a time, in the small cell, 12 runs (96 to 97 atoms): 1,549 to 3,462 s each on 16 vCPUs (AMD EPYC, Intel Xeon).", "r²SCAN relaxation, in the main cell, 47 runs: 79 to 565 s each on 8 vCPUs (AMD EPYC).", "HSE06 band edges, in the primitive cell (12 atoms): 17 s on 32 vCPUs (AMD EPYC).", "r²SCAN band edges, in the primitive cell, 2 runs (12 atoms): 8 to 42 s each on 32 vCPUs (AMD EPYC).", "HSE06 relaxation, in the main cell, 36 runs: 7 to 42 s each on one H100.", "HSE06 relaxation, in the main cell, which ended unfinished: 41 s on one H100.", "r²SCAN relaxation, in the large cell: 94 s on 32 vCPUs (AMD EPYC).", "r²SCAN relaxation, in the large cell, 3 runs: 6 to 9 s each on one H100.", "PBE0 relaxation, in the main cell, 5 runs: 7 to 18 s each on one H100.", "PBE0 band edges, in the primitive cell (12 atoms): 15 s on 32 vCPUs (AMD EPYC)."]}